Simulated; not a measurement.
{"formula": "NbIrSn", "space_group": "F-43m", "property": "vacancy", "of": {"defect": "Sn vacancy", "charge": 0}, "method": {"name": "r²SCAN supercell, relaxed in a fixed cell", "program": "dft", "known_error": "In 25 pure metals the vacancy's energy was 0.3 eV from the measured one on average and up to 1.1 eV off, and five vacancies other than O's in compounds with a gap were 0.2 to 1.1 eV too low; no alloy or metallic compound was checked, and of magnetic compounds only two oxides, whose O vacancies were 0.3 and 0.9 eV too high."}, "notes": ["It is in a supercell of 60 atoms that repeats every 11.6 Å.", "In the compound the chemical potential of Sn is at most its element's, and wherever it is lower, the vacancy costs less by as much.", "Only the neutral defect was calculated, though in a crystal with a gap a charged one may cost less.", "The values leave out spin–orbit coupling.", "The remaining notes are on the crystal's structure and ground state.", "In an intermetallic compound, boride, carbide or silicide of a transition metal, the gap in r²SCAN can be too wide as well as too narrow."], "structure": {"cell": {"a": 6.202}, "sites": [["Nb", "4a", 0, 0, 0], ["Ir", "4c", 0.25, 0.25, 0.25], ["Sn", "4b", 0.5, 0.5, 0.5]], "relaxed_in": "r²SCAN", "starting_structure": "a calculated one from the Alexandria database"}, "values": {"formation_energy_with_its_atom_put_in_its_element_eV": 5.31, "the_same_with_no_atom_moved_eV": 5.43, "element_as": "grey Sn (space group Fd-3m)", "change_of_net_moment_muB": 2.0}, "ground_state": {"method": "r²SCAN", "program": "dft", "energy_above_hull_meV_per_atom": 0, "magnetic_order": "none"}, "notes_on_the_results": {"notes": ["Relaxing moves the nearest atoms: 4 Ir by 0.04 Å inwards; 6 Nb by 0.02 Å inwards.", "The crystal's gap in r²SCAN is 0.87 eV, and the vacancy leaves 2.0 electrons in it, about 0.4 eV above the valence band, and 1.0 empty states in it, about 0.5 eV above the valence band. Further empty levels lie down to about 0.2 eV under the conduction band.", "A learned potential (PET-OMat) gave DFT its first guess, and found no other low minimum by pushing the atoms around this vacancy."]}, "run_times": {"this_property": ["The learned potential PET-OMat, relaxations of a supercell with a vacancy (59 atoms, 1 defect position): 25 s on 16 vCPUs (Intel Xeon).", "r²SCAN relaxation in a fixed cell, 3 runs (2×2×2 k-mesh): from 23 s (60 atoms, 4 steps) to 49 s (59 atoms, spin-polarised, 5 steps) on 16 vCPUs (AMD EPYC), summing to 1.7 min.", "r²SCAN single point, 6 runs (59 atoms, spin-polarised): from 27 s to 2.0 min (both of those: 2×2×2 k-mesh) on 16 vCPUs (AMD EPYC), summing to 7.2 min.", "r²SCAN single point, 2 runs (3 atoms): 4 s (160 k-points) and 9 s (640 k-points) on 4 vCPUs (Intel Xeon).", "Together these used 2.5 vCPU-hours.", "Its runs, timed or not, include those on the perfect crystal, but not any shared ones behind its element's energy."]}}